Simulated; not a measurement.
{"formula": "MgRhSn", "space_group": "F-43m", "property": "orbital make-up of the electronic states", "method": {"name": "r²SCAN, with Löwdin's projections of the states", "program": "our DFT code", "known_error": "In our tests on 61 crystals, our DFT code and VASP agreed within 0.05 eV on a centre and 1 point on a share nine times in ten, but another choice of orbitals often changes a share by 10 to 60% of itself, and typically moves a centre by 0.1 eV, or by 0.3 for an early metal's d and 0.7 for a metal's p."}, "notes": ["Our DFT code projects the states on free atoms' orbitals, made orthogonal by Löwdin's method, and our own script averages over energy, so counts and shares are approximate.", "A shell's centre is the mean energy of the middle 80% of its filled states, over all its element's atoms, and its marks are the means around their 10% and 90% points. Its count includes its share of the bonds, so a formally empty shell has one too.", "Energies are from the Fermi level, and states are counted down to −12 eV, or −17 for Sn 5s and Sn 5p. A shell may have gaps between its marks, so its centre is a mean and needn't be a level. Weight in a distant band can pull a mark far out, and the centre too.", "Densities of states are of both spins, and are converged to about 5%, except beside narrow peaks and in dips. Those at the Fermi level are averaged over about 0.1 eV, so beside a steep edge they take in its tail.", "The rest of the states lies in shells that aren't named, such as most elements' outer s, or in no orbital, as between the atoms. Most metals' empty p shells aren't projected on, so their neighbours' counts and shares take in part of that weight.", "These states are calculated without spin–orbit coupling, which would split Sn 5p."], "caution": "The crystal's structure or ground state is in some doubt; see the notes after the results.", "values": {"filled_shells": {"Rh 4d": {"electrons_per_atom": 8.7, "centre_eV": -2.37, "lower_mark_eV": -3.8, "upper_mark_eV": -1.2}, "Sn 5s": {"electrons_per_atom": 1.5, "centre_eV": -7.69, "lower_mark_eV": -8.8, "upper_mark_eV": -3.5}, "Sn 5p": {"electrons_per_atom": 3.0, "centre_eV": -3.03, "lower_mark_eV": -4.6, "upper_mark_eV": -0.5}}, "states_at_the_fermi_level_per_eV_per_atom": 0.54, "mean_states_per_eV_per_atom_in_ranges_from_the_fermi_level": {"−1.5 to 0 eV": 0.48, "−0.3 to 0 eV": 0.52, "0 to 0.3 eV": 0.52, "0 to 1.5 eV": 0.44}, "shares_at_the_fermi_level_percent": {"Sn 5p": 44, "Rh 4d": 38, "Sn 5s": 4, "the rest": 14}, "states_at_the_fermi_level_per_eV_per_atom_of_its_element": {"Rh 4d": 0.61, "Sn 5s": 0.068, "Sn 5p": 0.71}}, "structure": {"cell": {"a": 6.218}, "sites": [["Mg", "4a", 0, 0, 0], ["Rh", "4c", 0.25, 0.25, 0.25], ["Sn", "4b", 0.5, 0.5, 0.5]], "relaxed_in": "r²SCAN", "starting_structure": "a calculated one from the Alexandria database"}, "ground_state": {"method": "r²SCAN", "program": "our DFT code", "energy_above_hull_meV_per_atom": 46, "magnetic_order": "none"}, "notes_on_the_results": {"notes": ["Within 1.5 eV of the Fermi level the density of states, per eV and atom and averaged over about 0.1 eV, is highest (0.75) at the lower end of that range. Within 1.5 eV of the Fermi level it is lowest (0.36) at the upper end of that range.", "The remaining notes are on the crystal's structure and ground state.", "Another structure of this formula, one from Alexandria in space group P4/nmm, lies 35 meV per atom below the crystal."]}, "run_times": {"this_property": ["Our DFT code, r²SCAN single point with density of states (3 atoms, 10×10×10 k-mesh, 18×18×18 k-mesh for the density of states): 8 s on 4 vCPUs (AMD EPYC)."]}}